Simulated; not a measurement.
{"formula": "ZrPtAu", "space_group": "I4mm", "property": "Mössbauer parameters", "of": {"nucleus": "197Au"}, "method": {"name": "r²SCAN", "program": "dft", "known_error": "Those of linear gold(I) were 11 to 38% too small, and those of square-planar gold(III) up to 1.9 mm/s off, most of all where the measured one is near zero."}, "notes": ["Spin–orbit coupling is left out, which can move the gradients at and beside Pt and Au. In our tests it moved some heavy elements' by next to nothing, and Bi's in Bi₂Se₃ by over half.", "The line was fitted to shifts from −1.47 to +2.45 mm/s, so one outside that range may be further off."], "caution": "The crystal's structure or ground state is in some doubt; see the notes after the results.", "structure": {"cell": {"a": 3.526, "c": 8.709}, "sites": [["Zr", "2a", 0, 0, 0], ["Pt", "2a", 0, 0, 0.3468], ["Au", "2a", 0, 0, 0.6727]], "relaxed_in": "r²SCAN", "starting_structure": "a calculated one from the Open Quantum Materials Database"}, "values": {"sites": {"Au": {"isomer_shift_mm_per_s": null, "quadrupole_splitting_mm_per_s": -1.61, "Vzz_1e21_V_per_m2": -15.2, "asymmetry": 0, "Vzz_axis": "along c (along its bonds to Pt and Zr)"}}}, "ground_state": {"method": "r²SCAN", "program": "dft", "energy_above_hull_meV_per_atom": 16, "magnetic_order": "none"}, "notes_on_the_results": {"notes": ["The parameters are for atoms at rest. Velocities are for the γ ray of 77.3 keV. The splitting has the sign of eQVzz, for the ground level's tabulated quadrupole moment Q of +547 mb (Stone, IAEA, INDC(NDS)-0833, 2021).", "At Au the isomer shift comes out as +4.11 mm/s.", "By Löwdin's projections in the DFT code, Au's d orbitals hold 9.57 electrons, and dxy + dx²−y² − (dxz + dyz)/2 − dz² is +0.04, with z along the axis of Vzz. These counts move charge from anions to cations, so they compare only between sites with like neighbours, and to about 0.03 electron. A positive imbalance makes Vzz more positive, but uneven p orbitals, which aren't counted, often outweigh it.", "The isomer shift is against a source in Pt, from the density at the nucleus by a straight line that is fitted to the measured shifts of 12 sites. It misses those by nearly a fifth of their range, so the shift isn't given as a value.", "The remaining notes are on the crystal's structure and ground state.", "The crystal lies 16 meV per atom above another structure of this formula, one from Alexandria in space group Cmcm."]}, "run_times": {"this_property": ["r²SCAN single point with electric field gradients (3 atoms, 19,773 k-points): 94 s on 4 vCPUs (Intel Xeon).", "r²SCAN single point with electric field gradients on a coarser k-mesh as a check (3 atoms, 7,776 k-points): 71 s on 4 vCPUs (Intel Xeon).", "r²SCAN single point (3 atoms, 4,000 k-points): 29 s on 4 vCPUs (Intel Xeon).", "Together these used 13 vCPU-minutes."]}}